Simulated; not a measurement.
{"material": "amorphous Al₇₅Sr₁₅La₁₀ oxynitride with 36% N", "nominal_atomic_percent": {"Al": 33.97, "La": 4.53, "N": 19.69, "O": 35.01, "Sr": 6.79}, "how_its_cells_were_made": "The learned potential PET-MAD-S 1.6 cooled 6 melts of about 99 atoms (starting temperature 3500 to 3800 K) at 76 to 84 K/ps, with its pressure corrected to DFT's, to 45% of their starting temperature, and then to 300 K in a few ps. VASP, in r²SCAN+rVV10 without spin, then relaxed each glass's atoms and volume at 0 K. Springs kept the hot anions from pairing. So fast a quench leaves more disorder than a real glass has, and the composition may really crystallise or unmix.", "cell": "Number 5 of 6. One cell's values scatter about the glass's.", "atoms_in_the_cell": {"Al": 33, "La": 4, "N": 19, "O": 34, "Sr": 7}, "structure": {"method": "A learned potential's quench, last relaxed in r²SCAN+rVV10 by our DFT code.", "cubic_cell_side_angstrom": 10.695, "positions_angstrom": {"Al": [[6.47, 6.14, 2.67], [0.53, 0.93, 7.37], [9.73, 3.62, 0.74], [4.45, 2.29, 10.05], [2.12, 4.98, 4.55], [1.86, 8.94, 1.63], [7.76, 8.72, 3.65], [3.55, 9.95, 3.2], [8.14, 0.3, 7.81], [6.83, 8.33, 6.73], [10.62, 3.68, 3.85], [4.71, 10.35, 0.72], [10.48, 5.73, 9.38], [1.56, 5.67, 1.42], [4.26, 7.48, 4.94], [6.14, 0.9, 3.0], [7.28, 1.3, 10.32], [2.92, 9.75, 6.44], [1.87, 0.44, 10.26], [5.95, 6.12, 7.62], [0.96, 4.33, 7.16], [0.84, 0.31, 4.3], [4.4, 7.1, 1.64], [8.06, 3.61, 2.78], [5.57, 10.47, 5.44], [9.21, 3.0, 8.54], [6.45, 2.84, 7.67], [1.27, 3.18, 9.75], [5.34, 10.69, 8.36], [1.5, 7.03, 6.6], [9.75, 9.24, 5.75], [3.75, 4.2, 7.93], [4.01, 4.8, 10.42]], "La": [[7.09, 4.99, 10.26], [0.07, 8.78, 8.69], [2.32, 2.49, 2.41], [8.94, 5.93, 6.01]], "N": [[0.38, 2.75, 8.05], [3.23, 5.97, 0.78], [1.76, 10.32, 2.89], [0.84, 2.12, 4.27], [6.11, 6.69, 0.96], [5.56, 7.09, 6.15], [0.46, 4.61, 0.04], [4.7, 5.55, 8.82], [4.0, 9.38, 4.93], [9.77, 10.48, 7.14], [8.09, 2.11, 7.4], [3.07, 3.4, 9.48], [8.59, 2.66, 10.32], [6.59, 10.13, 7.06], [10.55, 7.71, 6.22], [1.08, 5.96, 8.09], [1.14, 4.79, 2.96], [5.88, 1.65, 9.1], [3.81, 8.9, 1.6]], "O": [[5.07, 9.59, 9.74], [6.57, 10.01, 3.89], [7.74, 6.92, 3.59], [1.01, 1.82, 0.22], [9.2, 4.8, 8.52], [4.84, 6.74, 3.39], [8.5, 9.05, 2.09], [8.2, 10.63, 9.56], [7.25, 7.29, 8.15], [6.52, 4.44, 3.0], [9.91, 10.26, 4.31], [1.49, 0.17, 8.6], [4.4, 0.69, 2.58], [4.84, 3.11, 7.06], [9.87, 2.87, 2.31], [6.36, 0.41, 0.99], [1.13, 7.38, 1.76], [1.56, 0.13, 5.97], [0.42, 4.76, 5.5], [8.12, 8.52, 5.48], [6.87, 4.62, 7.27], [5.66, 1.44, 4.82], [3.38, 3.81, 4.05], [7.57, 1.89, 2.84], [2.39, 8.39, 7.38], [1.3, 9.56, 0.08], [5.21, 3.59, 0.31], [3.55, 0.88, 0.04], [2.62, 4.2, 6.59], [8.53, 4.79, 1.41], [2.66, 6.59, 5.23], [8.89, 4.0, 4.37], [9.67, 7.18, 10.04], [4.05, 0.16, 7.19]], "Sr": [[7.33, 8.59, 10.53], [9.66, 0.45, 1.72], [5.45, 4.38, 5.0], [3.48, 7.69, 9.44], [8.56, 1.56, 5.06], [3.26, 2.01, 5.68], [9.58, 6.91, 1.9]]}}, "density": {"method": "The volume that VASP's r²SCAN+rVV10 gave after the learned potential's quench.", "known_error": "It was 4% from the measured density (root mean square) in 45 oxide glasses and dense films.", "g_per_cm3": 3.89}, "thermal_conductivity": {"method": "Calculated by the harmonic theory of Allen and Feldman, in r²SCAN+rVV10 without spin, by our plane-wave PAW DFT code. That relaxed the cell's atoms again at its volume, to 0.003 eV/Å, and found its force constants by perturbation theory, at 500 eV and Γ. They were interpolated to 4×4×4 wavevectors, with the long-ranged forces of the Born charges. A mode's diffusivity sums its couplings to the others by the heat flux, and we gave that sum's delta function a Gaussian's standard deviation of 1.4 meV, which is four spacings of the lower half of the modes. The modes have Bose–Einstein statistics, and the structure is frozen at every temperature. Anharmonicity, the long free paths of sound waves, any electrons' heat and a film's interfaces are left out.", "known_error": "It usually reads low, and it failed its check on films. For about 55 bulk oxide glasses at room temperature, it gave a median 0.8 of the measured value, and 0.65 to 1.1 for eight in ten. About a quarter of those were measured as diffusivities, which we multiplied by our own heat capacities. For 19 oxide and nitride films the median was 0.8 too, but that range was 0.5 to 1.6, and it predicted the changes between one laboratory's films no better than assuming none. In–Zn and In–Ga–Zn oxides read 0.45 to 0.75, and no oxide of Hf or Zr could be checked. Other temperatures are nearly unchecked, and the cold values can be much lower still, as Si₃N₄'s was at 100 K.", "at_300_k_w_per_m_k": 1.02, "along_x_y_and_z_at_300_k_w_per_m_k": [1.0, 1.08, 0.985], "by_temperature_w_per_m_k": {"100 K": 0.427, "150 K": 0.648, "200 K": 0.814, "250 K": 0.934, "300 K": 1.02, "400 K": 1.13, "500 K": 1.2, "600 K": 1.24}}, "dielectric_response": {"method": "Perturbation theory in r²SCAN+rVV10 by our DFT code, on a shifted 2×2×2 mesh, with the ions' part from the harmonic modes at Γ. One soft mode can dominate that part in a cell.", "known_error": "These weren't themselves checked against measurements. In 356 oxide cells both constants were a median 2% above those of a method in VASP, whose static constant erred by about 25% against measured oxides. That one was 1.6 to 1.8 times too high for five of nine films with much La or Zr, and only 0.4 to 0.6 of the four highest measured constants, those of Nb₂O₅, SrTa₂O₆, LaLuO₃ and a bismuth borate.", "electronic_dielectric_constant": 3.67, "static_dielectric_constant": 15.4, "mean_born_charges_e": {"Al": 2.56, "La": 3.89, "N": -2.42, "O": -2.11, "Sr": 2.52}}, "run_times": ["r²SCAN+rVV10 relaxation, perturbation theory with a field and Allen–Feldman sums in our DFT code (97 atoms): 383 s on 16 vCPUs (AMD EPYC)."]}